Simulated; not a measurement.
{"material": "amorphous B₄₅Al₃₂P₂₃ oxide", "nominal_atomic_percent": {"Al": 11.72, "B": 16.48, "O": 63.37, "P": 8.42}, "how_its_cells_were_made": "The learned potential PET-MAD-S 1.6 cooled 6 melts of about 98 atoms (starting temperature 3700 to 4200 K) at 100 to 120 K/ps, with its pressure corrected to DFT's, to 45% of their starting temperature, and then to 300 K in a few ps. VASP, in r²SCAN+rVV10 without spin, then relaxed each glass's atoms and volume at 0 K. Springs kept the hot anions from pairing. So fast a quench leaves more disorder than a real glass has, and the composition may really crystallise or unmix.", "cell": "Number 5 of 6. One cell's values scatter about the glass's.", "atoms_in_the_cell": {"Al": 12, "B": 16, "O": 62, "P": 8}, "structure": {"method": "A learned potential's quench, last relaxed in r²SCAN+rVV10 by our DFT code.", "cubic_cell_side_angstrom": 10.952, "positions_angstrom": {"Al": [[0.2, 10.01, 1.32], [2.1, 1.56, 0.07], [8.9, 2.2, 9.12], [6.82, 0.02, 8.76], [1.1, 4.87, 5.94], [5.07, 7.98, 5.07], [2.38, 5.44, 3.19], [6.89, 4.19, 8.76], [6.96, 2.43, 0.66], [6.2, 9.76, 3.17], [4.52, 8.48, 10.71], [10.08, 5.92, 10.87]], "B": [[8.24, 0.61, 5.06], [4.49, 1.82, 6.18], [6.56, 4.94, 2.32], [10.3, 10.84, 6.16], [2.34, 7.13, 5.25], [10.9, 0.16, 10.03], [3.47, 3.72, 4.99], [10.65, 3.91, 9.03], [8.29, 6.66, 8.99], [5.63, 7.21, 2.21], [5.81, 10.79, 5.33], [4.31, 4.34, 9.48], [7.46, 2.12, 6.91], [1.95, 4.05, 9.82], [0.14, 9.44, 8.2], [0.79, 7.26, 7.11]], "O": [[5.42, 7.93, 1.13], [7.47, 10.43, 10.31], [0.41, 5.99, 7.04], [2.54, 6.6, 1.91], [9.53, 3.92, 2.97], [1.06, 4.06, 8.79], [0.76, 0.4, 0.25], [0.2, 8.11, 8.0], [9.0, 10.67, 5.91], [9.23, 5.89, 1.46], [5.08, 9.73, 4.94], [5.4, 0.8, 6.17], [7.55, 5.38, 3.22], [9.81, 6.29, 3.92], [8.02, 5.43, 8.56], [5.43, 5.0, 9.26], [10.14, 4.32, 10.23], [1.83, 3.23, 10.89], [4.47, 2.91, 9.56], [9.99, 1.03, 9.7], [5.56, 1.37, 0.74], [1.03, 4.35, 2.7], [3.08, 4.85, 9.65], [0.05, 10.35, 7.19], [1.15, 8.59, 1.38], [5.94, 7.94, 3.42], [3.54, 7.36, 4.69], [6.51, 9.72, 7.59], [5.22, 0.68, 8.93], [7.57, 7.73, 8.37], [9.04, 0.88, 3.8], [2.79, 1.07, 9.45], [8.21, 1.19, 1.03], [2.62, 4.05, 6.0], [7.5, 2.93, 9.99], [6.78, 3.21, 7.3], [9.51, 9.98, 0.75], [5.54, 5.84, 2.18], [0.16, 10.62, 2.96], [1.6, 6.12, 4.66], [0.13, 0.65, 5.23], [5.68, 7.57, 6.67], [0.8, 6.47, 0.11], [3.57, 4.37, 3.8], [0.25, 9.9, 9.48], [3.76, 1.98, 7.36], [2.9, 7.81, 10.72], [4.87, 10.71, 2.55], [1.86, 7.77, 6.35], [9.88, 3.23, 8.14], [6.68, 3.79, 1.66], [7.0, 10.81, 4.57], [0.06, 3.77, 5.01], [7.85, 1.83, 5.65], [4.39, 10.19, 0.14], [7.35, 9.91, 1.85], [7.87, 1.21, 7.98], [9.16, 7.03, 9.93], [5.21, 8.21, 9.1], [3.17, 1.05, 1.35], [0.21, 2.09, 3.16], [4.31, 2.6, 5.12]], "P": [[4.52, 0.34, 1.19], [4.06, 1.62, 8.83], [9.07, 5.53, 2.92], [8.12, 10.63, 0.75], [10.95, 3.63, 3.51], [1.84, 7.35, 0.77], [6.21, 8.25, 7.94], [10.55, 0.78, 3.79]]}}, "density": {"method": "The volume that VASP's r²SCAN+rVV10 gave after the learned potential's quench.", "known_error": "It was 4% from the measured density (root mean square) in 45 oxide glasses and dense films.", "g_per_cm3": 2.19}, "thermal_conductivity": {"method": "Calculated by the harmonic theory of Allen and Feldman, in r²SCAN+rVV10 without spin, by our plane-wave PAW DFT code. That relaxed the cell's atoms again at its volume, to 0.003 eV/Å, and found its force constants by perturbation theory, at 500 eV and Γ. They were interpolated to 4×4×4 wavevectors, with the long-ranged forces of the Born charges. A mode's diffusivity sums its couplings to the others by the heat flux, and we gave that sum's delta function a Gaussian's standard deviation of 1.8 meV, which is four spacings of the lower half of the modes. The modes have Bose–Einstein statistics, and the structure is frozen at every temperature. Anharmonicity, the long free paths of sound waves, any electrons' heat and a film's interfaces are left out.", "known_error": "It usually reads low, and it failed its check on films. For about 55 bulk oxide glasses at room temperature, it gave a median 0.8 of the measured value, and 0.65 to 1.1 for eight in ten. About a quarter of those were measured as diffusivities, which we multiplied by our own heat capacities. For 19 oxide and nitride films the median was 0.8 too, but that range was 0.5 to 1.6, and it predicted the changes between one laboratory's films no better than assuming none. In–Zn and In–Ga–Zn oxides read 0.45 to 0.75, and no oxide of Hf or Zr could be checked. Other temperatures are nearly unchecked, and the cold values can be much lower still, as Si₃N₄'s was at 100 K.", "cautions": ["Some of these results are doubtful; see the notes after them."], "at_300_k_w_per_m_k": 0.672, "along_x_y_and_z_at_300_k_w_per_m_k": [0.677, 0.673, 0.665], "by_temperature_w_per_m_k": {"100 K": 0.341, "150 K": 0.462, "200 K": 0.551, "250 K": 0.619, "300 K": 0.672, "400 K": 0.749, "500 K": 0.8, "600 K": 0.835}, "notes_on_the_results": {"cautions": ["In this cell, some interpolated modes away from Γ are imaginary, and are left out."]}}, "dielectric_response": {"method": "Perturbation theory in r²SCAN+rVV10 by our DFT code, on a shifted 2×2×2 mesh, with the ions' part from the harmonic modes at Γ. One soft mode can dominate that part in a cell.", "known_error": "These weren't themselves checked against measurements. In 356 oxide cells both constants were a median 2% above those of a method in VASP, whose static constant erred by about 25% against measured oxides. That one was 1.6 to 1.8 times too high for five of nine films with much La or Zr, and only 0.4 to 0.6 of the four highest measured constants, those of Nb₂O₅, SrTa₂O₆, LaLuO₃ and a bismuth borate.", "electronic_dielectric_constant": 2.21, "static_dielectric_constant": 4.33, "mean_born_charges_e": {"Al": 2.78, "B": 2.22, "O": -1.56, "P": 3.47}}, "run_times": ["r²SCAN+rVV10 relaxation, perturbation theory with a field and Allen–Feldman sums in our DFT code (98 atoms): 356 s on 16 vCPUs (AMD EPYC)."]}